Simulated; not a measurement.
{"formula": "Ba3MgRh2O9", "space_group": "P6_3/mmc", "property": "relaxed structure and formation energy", "method": {"name": "r²SCAN", "program": "dft", "known_error": "On oxides and halides in our tests, it missed measured formation enthalpies by 0.07 eV per atom and volumes by 1% on average. Its competing phases and elements may have used any of our builds. Put on one zero, their energies agreed within 0.13 meV per atom in nine of ten, but about one magnetic run in fifty ended in another state."}, "notes": ["A learned potential took the relaxation's first steps, and DFT finished it. No distortion of lower symmetry was looked for, except any that an order of spins or orbitals brings, so the crystal may be unstable against one.", "The hull is built from a list of measured and predicted phases of these elements, in the same method. Most of those were relaxed by a learned potential and then loosely by DFT, which in a few left the potential's cell as it was.", "In our tests the cohesive energies of 22 transition metals missed by 0.4 eV per atom on average, and a compound carries its elements' errors in proportion.", "A label such as Ba1 counts that element's sites, in the structure's order.", "The formation energy is relative to bcc Ba, hcp Mg, fcc Rh and O₂ molecules.", "Our list of phases has no other structure of this formula, so none was compared.", "Without a U, r²SCAN can turn an insulating oxide or halide with moments into a metal.", "The calculation leaves out spin–orbit coupling, which is strong on Rh, and can change or remove the moments, and with them the order and any gap.", "r²SCAN can give a metal moments that are too large, or that the real one lacks, and can choose the wrong order."], "caution": "Some of these results are doubtful; see the notes after them.", "values": {"formation_energy_eV_per_atom": -2.108, "energy_above_hull_meV_per_atom": 0, "cohesive_energy_eV_per_atom": 5.06, "band_gap_eV": 0.0, "states_at_fermi_level_per_eV_per_atom": 0.26, "unenhanced_sommerfeld_coefficient_mJ_per_K2_per_mol_of_atoms": 0.6, "density_g_per_cm3": 6.42, "volume_Å3_per_atom": 13.56, "magnetic_order": "antiferromagnetic", "kind_of_order_is_decided_in_this_method": false, "net_moment_μB_per_formula_unit": 0.0, "dimensions_of_bonding": 3, "is_polar": false, "nearest_neighbours_Å": {"Rh–O": 1.91, "Mg–O": 2.07, "Ba–O": 2.88}, "neighbours": {"Ba1": "12 O (6 at 2.88 and 6 at 2.93 Å) [BaO₁₂ anticuboctahedron]", "Ba2": "12 O (6 at 2.88, 3 at 2.90 and 3 at 2.94 Å) [BaO₁₂ cuboctahedron]", "Mg": "6 O at 2.07 Å [MgO₆ octahedron]", "Rh": "6 O (3 at 1.91 and 3 at 2.01 Å) [RhO₆ octahedron, angles 80 to 94°]", "O1": "2 Rh at 2.01 Å (85° apart) and 4 Ba (2 at 2.88 and 2 at 2.94 Å)", "O2": "1 Rh at 1.91 Å, 1 Mg at 2.07 Å and 4 Ba (2 at 2.88, 1 at 2.90 and 1 at 2.93 Å)"}, "shortest_distances_of_other_pairs_Å": {"Rh–Rh": 2.71, "Ba–Rh": 3.44, "Ba–Mg": 3.55, "Mg–Rh": 3.98}, "lowest_mixture_of_other_formulas": [{"formula": "Ba2MgRhO6", "space_group": "Fm-3m", "share_of_atoms": 0.667, "formation_energy_eV_per_atom": -2.192, "structure_is_from": "Alexandria"}, {"formula": "BaRhO3", "space_group": "Pnma", "share_of_atoms": 0.333, "formation_energy_eV_per_atom": -1.864, "structure_is_from": "our own calculations"}], "energy_above_that_mixture_meV_per_atom": -25}, "structure": {"cell": {"a": 5.755, "c": 14.186}, "sites": [["Ba", "2b", 0, 0, 0.25], ["Ba", "4f", "1/3", "2/3", 0.0879], ["Mg", "2a", 0, 0, 0], ["Rh", "4f", "1/3", "2/3", 0.6545], ["O", "6h", 0.5171, 0.0342, 0.25], ["O", "12k", 0.1711, 0.3422, 0.5822]], "relaxed_in": "r²SCAN", "before_relaxation": {"source": "a guess, made by putting other elements into another crystal's structure, and relaxing or resizing it with learned potentials", "space_group": "P6_3/mmc", "cell": {"a": 5.743, "c": 14.102}, "sites": [["Ba", "2b", 0, 0, 0.25], ["Ba", "4f", "1/3", "2/3", 0.0884], ["Mg", "2a", 0, 0, 0], ["Rh", "4f", "1/3", "2/3", 0.656], ["O", "6h", 0.5144, 0.0288, 0.25], ["O", "12k", 0.1707, 0.3414, 0.5828]]}}, "notes_on_the_results": {"notes": ["The states at the Fermi level are averaged over about 0.1 eV. Its bands overlap so little that this average may be what gives it most of them, so they and the Sommerfeld coefficient are only rough.", "Through its 12 O, Ba1 shares faces with 6 Ba, 2 Mg and 6 Rh, and corners with 12 Ba. Through its 12 O, Ba2 shares faces with 7 Ba, 3 Mg and 4 Rh, and corners with 9 Ba and 3 Rh. Through its 6 O, Mg shares faces with 8 Ba, and corners with 6 Rh. Through its 6 O, Rh shares faces with 7 Ba and 1 Rh, and corners with 3 Ba and 3 Mg.", "The relaxed crystal is itself among the listed phases, one built by analogy with a form of Ba₃MgRu₂O₉.", "The magnetic order is undecided, since the lowest states are too close to rank with confidence.", "In its magnetic order, a distortion shifts atoms by up to 0.02 Å, which is averaged out in the structure that is given.", "It has no gap, as the valence and conduction bands overlap, by at least 0.04 eV."]}, "run_times": {"relaxation_and_ground_state": ["The learned potential PET-MAD, first guess at the structure, which DFT may not use (30 atoms): 14 s on 4 vCPUs (AMD EPYC).", "r²SCAN single point, 3 runs (30 atoms): from 23 s (108 k-points, light settings) to 29 s (32 k-points, spin-polarised) on 4 vCPUs (AMD EPYC), summing to 80 s.", "r²SCAN single point, 21 runs (spin-polarised): from 13 s (30 atoms, 108 k-points, light settings) to 4.0 min (120 atoms, 48 k-points, light settings) on 16 vCPUs (AMD EPYC), summing to 17 min.", "r²SCAN relaxation, 5 runs (spin-polarised): from 29 s (30 atoms, 147 k-points, 6 steps) to 92 s (60 atoms, 48 k-points, 6 steps) on 16 vCPUs (AMD EPYC), summing to 5.2 min.", "r²SCAN single point with band energies, 3 runs (60 atoms, 200 k-points, spin-polarised): from 2.3 min (bands at 10 k-points) to 3.7 min (bands at 90 k-points) on 16 vCPUs (AMD EPYC), summing to 8.5 min.", "Together these used 8.4 vCPU-hours."]}}